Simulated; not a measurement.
{"formula": "Zr3Ag2Zn", "space_group": "P4/mmm", "property": "electric field gradients and quadrupole couplings", "method": {"name": "r²SCAN", "program": "dft", "known_error": "In our tests on 74 crystals, none a known magnet or with a U, 83 quadrupole couplings lay typically 10% from the measured ones, but small ones can be far off, and in four salts with nearly degenerate d orbitals Fe's Mössbauer splittings were mostly 1.6 to 3 times too large."}, "notes": ["The gradients are for atoms at rest. Vzz is the tensor's principal value of largest size. A coupling is the size of eQVzz/h, for the isotope's tabulated quadrupole moment Q (Stone, IAEA, INDC(NDS)-0833, 2021). A site's number counts its element's sites in the structure's order.", "The gradients are those of the magnetic state, whose order, uneven filling of the orbitals or slight distortion can give a site a gradient or an asymmetry that the structure's symmetry forbids. Where it makes a site's atoms differ, the largest is given. An NQR line leaves out the hyperfine field of that order, which would split it.", "The remaining notes are on the crystal's structure and ground state.", "r²SCAN can give a metal moments that are too large, or that the real one lacks, and can choose the wrong order."], "caution": "Some of these results are doubtful; see the notes after them.", "structure": {"cell": {"a": 3.351, "c": 10.469}, "sites": [["Zr", "1a", 0, 0, 0], ["Zr", "2g", 0, 0, 0.3433], ["Ag", "2h", 0.5, 0.5, 0.176], ["Zn", "1d", 0.5, 0.5, 0.5]], "relaxed_in": "r²SCAN", "starting_structure": "a calculated one from the Alexandria database"}, "values": {"sites": {"Zr1": {"Vzz_1e21_V_per_m2": -0.72, "asymmetry": 0.0, "isotope": "91Zr", "quadrupole_coupling_size_MHz": 3.08, "highest_NQR_line_MHz": 0.923}, "Zr2": {"Vzz_1e21_V_per_m2": -0.06, "asymmetry": 0.0, "isotope": "91Zr", "quadrupole_coupling_size_MHz": 0.246, "highest_NQR_line_MHz": 0.074}, "Ag": {"Vzz_1e21_V_per_m2": -1.39, "asymmetry": 0.0}, "Zn": {"Vzz_1e21_V_per_m2": -0.21, "asymmetry": 0.0, "Vzz_axis": "along c", "isotope": "67Zn", "quadrupole_coupling_size_MHz": 0.611, "highest_NQR_line_MHz": 0.183}}}, "ground_state": {"method": "r²SCAN", "program": "dft", "energy_above_hull_meV_per_atom": 104, "magnetic_order": "ferromagnetic", "kind_of_order_is_decided_in_this_method": false}, "notes_on_the_results": {"notes": ["At Zr1, Zr2 and Ag, a coarser mesh of k-points may change the gradient by up to a quarter, or by 0.04 × 10²¹ V/m² where it is small.", "The remaining notes are on the crystal's structure and ground state.", "The magnetic order is undecided, since the lowest states are too close to rank with confidence."]}, "run_times": {"this_property": ["r²SCAN single point with electric field gradients, 2 runs (6 atoms, spin-polarised): 37 s (1,536 k-points) and 75 s (3,380 k-points) on 16 vCPUs (Intel Xeon)."]}}